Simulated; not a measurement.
{"fragment": "Ru(chd)", "formula": "RuC6H8", "abbreviations": {"chd": "1,3-cyclohexadiene, C6H8"}, "face": "RuAl(110)", "about": "Part of a network of reactions for the thermal atomic layer deposition of RuAl on itself. The slab was cut from the crystal at rev-vdW-DF2's lattice (a = 2.993 Å), and is 6.3 Å thick, with its lowest 50% of atoms held and Al and Ru outermost. In rev-vdW-DF2 its surface energy is 42% above that of the lowest face that was tried, (100), at chemical potentials midway between those of the film's equilibria with its two neighbouring solids. In rev-vdW-DF2's tests of this slab with Cl, CO and an adatom, a finer k-mesh than the energies' moved an energy of adsorption by up to 0.007 eV (0.4%), a wider cell (where the site was the same) by 0.01 eV (0.6%), and more held layers by 0.05 eV (2.7%), where the percentages are of those energies' mean size. The clean slab has no moment in rev-vdW-DF2, but r²SCAN+rVV10 has a magnetic state that is 1 meV an atom lower, which isn't used.", "method": "Plane-wave PAW DFT. rev-vdW-DF2 made the structures and vibrations, from starts that learned potentials proposed, and r²SCAN+rVV10, optB88-vdW and RPBE are single points on those structures. optB88-vdW is close kin to rev-vdW-DF2, so their agreement shows little, and RPBE has no dispersion, so it binds large fragments too weakly. A star marks what is adsorbed. Each fragment is alone in its cell on a clean face, where a film that grows is crowded and rough. Energies are electronic, with no zero-point energy unless they say so. The slab is Al32Ru32, with its lowest 32 atoms held, in a cell of 1.01 nm² by 25 Å, with a dipole correction. Its k-mesh is 2×2 shifted for structures and 3×3 for energies, which are extrapolated from a Gaussian smearing of 0.2 eV. Each energy had a search for lower electronic states. rev-vdW-DF2's also tested for a magnet, and the other methods have spin only where it found one. Free molecules and solids were relaxed in rev-vdW-DF2 too, in cells and meshes of their own, and each method has one cutoff for them and the slab. Atoms count as bonded within 1.22 times the sum of their covalent radii plus 0.1 Å, and hollows of different stacking aren't told apart. Wavenumbers are with the slab held still, so by the reduced mass the stretch of a bond to one of its atoms is too low, by up to about half where that atom is much the lighter.", "search": "The learned potential PET-MAD relaxed 112 starts, which were made by docking it at random sites. It then tried 96 changes to the lowest. Another learned potential relaxed 144 more starts. DFT relaxed 6 of the proposed structures.", "known_errors": ["Against 9 binding energies of H, O and small molecules on Ru, Rh and Ir, derived from measurements, the mean absolute error was 0.33 eV (29% of the mean size) in rev-vdW-DF2, 0.49 (43%) in r²SCAN+rVV10, 0.33 (29%) in optB88-vdW and 0.29 (25%) in RPBE. In rev-vdW-DF2, all of them were too strong. RPBE's error is mostly that of NH₃ and two alkanes, which it binds too weakly or not at all. In rev-vdW-DF2, 7 differences between them of over 0.2 eV (0.61 on average) were 25% off, and 100% had the right sign. So rev-vdW-DF2 missed our pass mark (0.2 eV and 25%, with differences under 50% off and 85% right in sign). Trends between faces are barely tested. No measured case had a halogen, a precursor or a large ligand, or was on Mo or a compound.", "In all 26 whole reactions that were checked against tabulated enthalpies (of metal halides, carbonyls and RuO₄), all four methods put the way from the gaseous precursor to the film too far uphill, by a mean 1.6 to 1.9 eV a molecule (47% to 57% of the mean size). Their spread doesn't show this error, and how it's shared among the steps is unknown.", "A random 75 early fragments were searched again, about three times as hard and from another seed. In rev-vdW-DF2 that found a state over 0.1 eV lower (3% of a mean formation energy) in 6 of them, by at most 0.8 eV. The larger ones among them had had about 50 to 65 starts on PET-MAD, where later ones have 112."], "first_starts_that_became_something_else_on_PET-MAD": {"RuH(CHCHCH2CH2CHC)*": 5, "Ru(cyclo[CCH2CH2CHCHCH])* + H*": 1}, "formation_energy_eV": {"reaction": "Ru(solid) + 6 CH4(g) → Ru(chd)* + 8 H2(g)", "rev-vdW-DF2": 5.71, "r²SCAN+rVV10": 6.36, "optB88-vdW": 5.64, "RPBE": 7.3, "range": "1.66 eV, 27% of their mean size (0.72 eV without RPBE)", "signs": "agree"}, "in_rev-vdW-DF2": {"bonded": "Ru to 2 Al and 2 Ru", "bonds_to_the_slab_Å": {"Ru1–Ru(s)": [2.35, 2.46], "Ru1–Al(s)": [2.63, 2.75]}, "own_bonds_Å": {"Ru1–C2": 2.21, "Ru1–C4": 2.19, "C2–C4": 1.43, "Ru1–C6": 2.21, "C4–C6": 1.42, "C6–C8": 1.51, "C8–C11": 1.54, "Ru1–C14": 2.31, "C2–C14": 1.42, "C11–C14": 1.51}, "bader_charge_e": -0.38, "bader_charges_e": {"Ru1": -0.21, "C2": -0.1, "C4": -0.11, "C6": -0.11, "C8": 0.05, "C11": 0.05, "C14": -0.1}, "work_function_eV": {"clean": 4.91, "with_it": 4.22}, "d_band_centre_of_the_bonded_atoms_when_clean_eV": -0.83, "largest_move_of_a_slab_atom_Å": 0.15, "wavenumbers_cm-1": "34 49 55 109 117 149 159 227 273 346 405 513 530 567 761 791 798 825 861 885 897 961 985 997 1059 1108 1129 1162 1219 1246 1301 1320 1388 1408 1413 1439 1450 2885 2896 2921 2947 3047 3065 3082 3094", "poses_and_their_eV_above_it_on_the_structures_mesh": [["Ru to 2 Al and 2 Ru", 0.0], ["Ru to 2 Al and 2 Ru; C to 1 Al and 2 Ru; H to 1 Ru; C to 1 Ru", 0.06], ["Ru to 2 Al and 2 Ru; C to 1 Ru; H to 1 Ru", 0.3]], "structure_Å": "Ru1 0.00 0.00 1.71; C2 0.99 -0.15 3.68; H3 1.78 -0.90 3.79; C4 -0.39 -0.54 3.79; H5 -0.66 -1.57 3.98; C6 -1.34 0.44 3.40; H7 -2.38 0.12 3.30; C8 -1.14 1.91 3.72; H9 -1.71 2.52 3.00; H10 -1.59 2.12 4.71; C11 0.35 2.31 3.71; H12 0.67 2.62 4.72; H13 0.52 3.18 3.06; C14 1.25 1.17 3.26; H15 2.28 1.44 3.02; Al(s) -1.63 1.28 0.08; Al(s) 1.87 -1.18 0.07; Ru(s) 1.05 1.36 -0.05; Ru(s) -0.82 -1.31 -0.06"}, "run_times": ["a search for a fragment's poses with the learned potential PET-MAD (79 atoms): 493 s on 16 vCPUs (AMD EPYC).", "relaxations with a learned potential, and not DFT (79 atoms): 20 s on one shared H100.", "rev-vdW-DF2 relaxation of a slab, 7 runs (64 to 79 atoms): 22 to 431 s each on 16 vCPUs (AMD EPYC, Intel Xeon).", "rev-vdW-DF2 single point on a slab, with a search for lower electronic states, 4 runs (64 to 79 atoms): 15 to 753 s each on 16 vCPUs (AMD EPYC, Intel Xeon).", "r²SCAN+rVV10 single point on a slab, with a search for lower electronic states, 2 runs (64 to 79 atoms): 202 to 226 s each on 16 vCPUs (AMD EPYC, Intel Xeon).", "optB88-vdW single point on a slab, with a search for lower electronic states, 2 runs (64 to 79 atoms): 29 to 72 s each on 16 vCPUs (AMD EPYC, Intel Xeon).", "RPBE single point on a slab, with a search for lower electronic states, 2 runs (64 to 79 atoms): 24 to 71 s each on 16 vCPUs (AMD EPYC, Intel Xeon).", "rev-vdW-DF2 force constants of an adsorbate by finite differences in the DFT code, 3 runs (79 atoms): 351 to 539 s each on 16 vCPUs (AMD EPYC, Intel Xeon)."]}